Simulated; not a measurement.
{"formula": "CsAgPb2Cl7", "space_group": "I-4m2", "property": "electric field gradients and quadrupole couplings", "method": {"name": "r²SCAN+rVV10", "program": "dft", "known_error": "In our tests on 74 crystals, 83 quadrupole couplings of various elements lay typically 10% from the measured ones, and within 25% four times in five, though small ones can be far off."}, "notes": ["The gradients are for atoms at rest. Vzz is the tensor's principal value of largest size. A coupling is the size of eQVzz/h, for the isotope's tabulated quadrupole moment Q (Stone, IAEA, INDC(NDS)-0833, 2021). A site's number counts its element's sites in the structure's order.", "Spin–orbit coupling is left out, which can move the gradients at and beside Pb. In our tests it moved some heavy elements' by next to nothing, and Bi's in Bi₂Se₃ by over half.", "We haven't compared a gradient at Pb with measurement, so the known error doesn't cover it."], "caution": "Some of these results are doubtful; see the notes after them.", "values": {"sites": {"Cs": {"Vzz_1e21_V_per_m2": -0.61, "asymmetry": 0.0, "isotope": "133Cs", "quadrupole_coupling_size_MHz": 0.051, "highest_NQR_line_MHz": 0.011}, "Ag": {"Vzz_1e21_V_per_m2": -3.47, "asymmetry": 0.0}, "Pb": {"Vzz_1e21_V_per_m2": 3.92, "asymmetry": 0.9}, "Cl1": {"Vzz_1e21_V_per_m2": 10.6, "asymmetry": 0.0, "Vzz_axis": "along c (towards a neighbouring Pb)", "isotope": "35Cl", "quadrupole_coupling_size_MHz": 21.0, "highest_NQR_line_MHz": 10.5}, "Cl2": {"Vzz_1e21_V_per_m2": -13.4, "asymmetry": 0.42, "Vzz_axis": "at right angles to c", "isotope": "35Cl", "quadrupole_coupling_size_MHz": 26.4, "highest_NQR_line_MHz": 13.6}, "Cl3": {"Vzz_1e21_V_per_m2": 11.9, "asymmetry": 0.57, "Vzz_axis": "at right angles to c (towards a neighbouring Pb)", "isotope": "35Cl", "quadrupole_coupling_size_MHz": 23.6, "highest_NQR_line_MHz": 12.4}, "Cl4": {"Vzz_1e21_V_per_m2": 14.8, "asymmetry": 0.03, "Vzz_axis": "at right angles to c (towards a neighbouring Pb)", "isotope": "35Cl", "quadrupole_coupling_size_MHz": 29.3, "highest_NQR_line_MHz": 14.6}}}, "structure": {"cell": {"a": 5.466, "c": 21.901}, "sites": [["Cs", "2a", 0, 0, 0], ["Ag", "2c", 0, 0.5, 0.25], ["Pb", "4e", 0, 0, 0.3707], ["Cl", "2b", 0, 0, 0.5], ["Cl", "4e", 0, 0, 0.2459], ["Cl", "4f", 0, 0.5, 0.1217], ["Cl", "4f", 0, 0.5, 0.6131]], "relaxed_in": "r²SCAN+rVV10", "starting_structure": "a calculated one from the Alexandria database"}, "ground_state": {"method": "r²SCAN+rVV10", "program": "dft", "energy_above_hull_meV_per_atom": 109, "magnetic_order": "none"}, "notes_on_the_results": {"notes": ["By Löwdin's projections, Cl2's p orbital along the axis of Vzz holds 1.96 electrons, and the two across it 1.75 each on average; Cl3's p orbital along the axis of Vzz holds 1.64 electrons, and the two across it 1.90 each on average; Cl4's p orbital along the axis of Vzz holds 1.63 electrons, and the two across it 1.91 each on average. These counts move charge from anions to cations, so they compare only between sites with like neighbours, and to about 0.03 electron. In our tests such counts followed large changes of a gradient, but not always those of about 10%.", "At Cs, Ag and Pb, a coarser mesh of k-points may change the gradient by up to a quarter, or by 0.04 × 10²¹ V/m² where it is small.", "Where the asymmetry is near 1, Vzz's sign and axis say little.", "The remaining notes are on the crystal's structure and ground state.", "The ground state's Fermi level lies about 0.8 eV below a gap of about 2.6 eV, with 1 hole between them for every 11 atoms.", "In our runs, under 1% of the halogen-rich crystals that began from a measured structure were metals without moments. So the real crystal may distort, split its valences or take moments, and have a gap, though HSE06 seldom opened one in such a metal's own structure."]}, "run_times": {"this_property": ["r²SCAN+rVV10 single point with electric field gradients, 2 runs (11 atoms): 16 s (392 k-points) and 18 s (576 k-points) on 16 vCPUs (Intel Xeon).", "r²SCAN+rVV10 single point (11 atoms, 392 k-points): 29 s on 16 vCPUs (Intel Xeon).", "Together these used 17 vCPU-minutes."]}}